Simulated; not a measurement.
{"formula": "Ba3GeO5", "space_group": "R3m", "property": "dielectric response", "method": {"name": "r²SCAN perturbation theory, at 0 K", "program": "dft", "known_error": "In our tests against measurements, in r²SCAN, electronic permittivities of main-group and closed-shell compounds were typically 4% too high (65 crystals)."}, "notes": ["The indices and the reflectance, at normal incidence, hold well below the gap and above the vibrations, and the polarisability is by Clausius and Mossotti's relation. A single permittivity is a mean over directions, and the single index and the reflectance follow from the mean electronic permittivity. The principal indices are listed lowest first, and the birefringence is their spread.", "Tensors have x along a and y in the plane of a and b, and a Born tensor is that of the atom at its site's listed position, with a row for each direction of the field. An element's sites are numbered in the structure's order.", "The listed frequencies are harmonic, at Γ and transverse, with each degenerate set given once, and a negative one is imaginary. Stability away from Γ wasn't calculated.", "The remaining notes are on the crystal's structure and ground state.", "The gap in r²SCAN is typically 20 to 30% too narrow, by our tests."], "caution": "Some of these results are doubtful; see the notes after them.", "values": {"static_permittivity": null, "electronic_permittivity": 3.4, "ionic_permittivity": null, "refractive_index": 1.84, "principal_refractive_indices": [1.839, 1.845, 1.845], "birefringence": 0.006, "reflectance_below_the_gap": 0.088, "electronic_polarisability_Å3_per_formula_unit": 18.4, "static_permittivity_tensor": null, "electronic_permittivity_tensor": [[3.4, 0, 0], [0, 3.4, 0], [0, 0, 3.38]], "born_charges_e": [{"site": "Ba1", "mean": 2.62, "tensor": [[2.72, -0.12, -0.01], [-0.12, 2.58, 0.01], [0.13, -0.08, 2.56]]}, {"site": "Ba2", "mean": 2.64, "tensor": [[2.77, -0.2, -0.23], [-0.2, 2.54, 0.13], [-0.25, 0.15, 2.6]]}, {"site": "Ba3", "mean": 2.61, "tensor": [[2.71, -0.16, 0.04], [-0.16, 2.53, -0.02], [-0.09, 0.05, 2.6]]}, {"site": "Ge1", "mean": 3.21, "tensor": [[3.32, 0, 0], [0, 3.32, 0], [0, 0, 3.0]]}, {"site": "Ge2", "mean": 3.11, "tensor": [[3.17, 0, 0], [0, 3.17, 0], [0, 0, 3.01]]}, {"site": "Ge3", "mean": 3.14, "tensor": [[3.23, 0, 0], [0, 3.23, 0], [0, 0, 2.97]]}, {"site": "O1", "mean": -2.58, "tensor": [[-2.54, 0, 0], [0, -2.54, 0], [0, 0, -2.66]]}, {"site": "O2", "mean": -2.09, "tensor": [[-1.82, 0, 0], [0, -1.82, 0], [0, 0, -2.63]]}, {"site": "O3", "mean": -2.15, "tensor": [[-1.92, 0, 0], [0, -1.92, 0], [0, 0, -2.61]]}, {"site": "O4", "mean": -2.14, "tensor": [[-1.93, 0, 0], [0, -1.93, 0], [0, 0, -2.55]]}, {"site": "O5", "mean": -2.63, "tensor": [[-2.6, 0, 0], [0, -2.6, 0], [0, 0, -2.68]]}, {"site": "O6", "mean": -2.55, "tensor": [[-2.45, 0, 0], [0, -2.45, 0], [0, 0, -2.73]]}, {"site": "O7", "mean": -2.1, "tensor": [[-2.54, 0.54, -0.24], [0.54, -1.92, 0.14], [-0.24, 0.14, -1.83]]}, {"site": "O8", "mean": -2.1, "tensor": [[-2.49, 0.41, -0.39], [0.41, -2.02, 0.23], [-0.29, 0.17, -1.78]]}, {"site": "O9", "mean": -2.12, "tensor": [[-2.56, 0.55, 0.31], [0.55, -1.93, -0.18], [0.29, -0.17, -1.86]]}], "infrared_active_frequencies_cm-1": [-18, 50, 67, 76, 85, 99, 100, 107, 109, 110, 120, 125, 135, 143, 145, 149, 152, 158, 160, 164, 166, 171, 216, 222, 267, 276, 304, 308, 313, 335, 348, 348, 355, 380, 382, 387, 395, 668, 681, 686, 690, 698, 714, 728, 738, 747], "permittivity_that_each_adds": null, "other_optical_frequencies_cm-1": [-20, 20, 60, 142, 161, 173], "highest_polar_longitudinal_frequency_cm-1": 748}, "measured": ["Measured on Ba3GeO5 (tetragonal): refractive index 1.91 (at 589 nm, greatest principal value).", "Measured on Ba3GeO5 (tetragonal): refractive index 1.9 (at 589 nm, least principal value)."], "structure": {"cell": {"a": 7.975, "c": 28.396}, "sites": [["Ba", "9b", 0.1567, 0.8433, 0], ["Ba", "9b", 0.1659, 0.8341, 0.7772], ["Ba", "9b", 0.1767, 0.8233, 0.5548], ["Ge", "3a", 0, 0, 0.2215], ["Ge", "3a", 0, 0, 0.4404], ["Ge", "3a", 0, 0, 0.6611], ["O", "3a", 0, 0, 0.0562], ["O", "3a", 0, 0, 0.1595], ["O", "3a", 0, 0, 0.3779], ["O", "3a", 0, 0, 0.5987], ["O", "3a", 0, 0, 0.8291], ["O", "3a", 0, 0, 0.9431], ["O", "9b", 0.1204, 0.8796, 0.6822], ["O", "9b", 0.1209, 0.8791, 0.4611], ["O", "9b", 0.2121, 0.7879, 0.9079]], "relaxed_in": "r²SCAN", "starting_structure": "a calculated one from the Alexandria database"}, "ground_state": {"method": "r²SCAN", "program": "dft", "energy_above_hull_meV_per_atom": 51, "magnetic_order": "none"}, "notes_on_the_results": {"notes": ["The static permittivity is too unsure to count as a result. A polar vibration, at 18i cm⁻¹, is too near zero to tell whether the crystal would distort, since for such a vibration a real frequency under 20 cm⁻¹ can't be told from an imaginary one. From the electrons and the real vibrations alone, the static permittivity would be 12.6 in the plane of a and b and 14.6 along c, with a mean of 13.3.", "The lowest optical vibration's kinetic energy is 73% Ba and 27% O, and the highest one's 99% O.", "By site, the lowest vibration's kinetic energy is 55% Ba2, 22% O8 and 13% Ba1.", "The remaining notes are on the crystal's structure and ground state.", "The crystal lies 51 meV per atom above another structure of this formula, one from the Materials Project in space group P4/ncc."]}, "run_times": {"this_property": ["r²SCAN DFPT Γ-point phonons, permittivity and Born charges with their ground state (27 atoms, 25 k-points, further k-points of its own for the field's response): 1.9 min on 16 vCPUs (AMD EPYC)."]}}